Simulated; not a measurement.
{"formula": "Ba2ScTiS6", "space_group": "R-3m", "property": "Bader charges", "method": {"name": "r²SCAN, with Bader's analysis of the density", "program": "our DFT code", "known_error": "In our tests on over 100 crystals, our DFT code's and VASP's mean charges of an element differed by 0.01 e in the median, and by about 0.3 e at most, in perchlorates, where our DFT code's match a calculation with all the electrons."}, "notes": ["A Bader charge is not an oxidation state: in a salt it's usually smaller, and in an alloy it also counts how the atoms share the space.", "Our own script averages the atoms' charges, and gives any maximum of the density on a bond between two like atoms of a non-metal or metalloid to those atoms.", "Electrons between the atoms, as in an electride, count as an atom's unless the density has a maximum there."], "structure": {"cell": {"a": 6.873, "c": 35.15}, "sites": [["Ba", "6c", 0, 0, 0.124], ["Ba", "6c", 0, 0, 0.2895], ["Sc", "3a", 0, 0, 0], ["Sc", "3b", 0, 0, 0.5], ["Ti", "6c", 0, 0, 0.4131], ["S", "18h", 0.1641, 0.8359, 0.6248], ["S", "18h", 0.1661, 0.8339, 0.4551]], "relaxed_in": "r²SCAN", "starting_structure": "a calculated one from the Alexandria database"}, "values": {"mean_charges_e": {"Ba": 1.57, "Sc": 1.82, "Ti": 1.88, "S": -1.14}, "mean_basin_volumes_Å3": {"Ba": 27.0, "Sc": 9.5, "Ti": 8.6, "S": 27.9}}, "ground_state": {"method": "r²SCAN", "program": "our DFT code", "energy_above_hull_meV_per_atom": 104, "magnetic_order": "none"}, "run_times": {"this_property": ["Our DFT code, r²SCAN single point with Bader charges (20 atoms, 196 k-points): 19 s on 16 vCPUs (Intel Xeon)."]}}